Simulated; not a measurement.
{"series": "surface segregation, as the crystal changes (dopant: Pb; face: (001)-2×1; cover: none)", "what_changes": "the crystal", "about": "These values are gathered from the members' own records, and the series may have further members that aren't given here. A pair of members is compared in the methods that have both. The methods disagree on it if two put it in opposite orders, each by more than any stated margin, and it's otherwise too close to tell if one is within that margin. Signs are counted likewise. A percentage is null where the mean size is within the margin. Agreement between methods doesn't show that they're right.", "quantities": [{"quantity": "the segregation energy from a deep layer to the lowest site in the outermost layer of the atoms that it replaces, with any cover left in place, in eV", "methods_and_checks": ["Plane-wave PAW DFT on slabs in the DFT code, with no zero-point terms. The structures were relaxed with r²SCAN+rVV10, and any other method is a single point on those. This sort of step missed our check against measurements. Against 6 measured segregation enthalpies on Si(001) and Ge(001), r²SCAN+rVV10 was off by 0.29 eV on average (53% of their mean size), and too low in 4. On the same structures the error was 0.30 eV (53%) in HSE06-D3(BJ), 0.26 eV (47%) in rev-vdW-DF2, 0.28 eV (51%) in RPBE. Of 9 differences over 0.3 eV between those cases, r²SCAN+rVV10 had the right sign in 8, and was off by 0.39 eV (72%) on average. The references are all one laboratory's, from growth that may not have reached equilibrium, and no compound was checked. RPBE has no dispersion term, so can put a state that dispersion binds, as it does a large adsorbed molecule, far too high. The methods' agreement is therefore also counted without it. "], "members": [{"member": "Ge, in a cell of four dimers", "note": "Its own record lists a doubt.", "r²SCAN+rVV10": -1.22, "HSE06-D3(BJ)": -1.15, "rev-vdW-DF2": -1.17, "RPBE": -1.24}, {"member": "Si", "r²SCAN+rVV10": -1.75, "HSE06-D3(BJ)": -1.64, "rev-vdW-DF2": -1.83, "RPBE": -1.92}], "agreement": {"margin": 0.03, "all methods but RPBE": {"on_each_member's_sign": {"agree": 2, "disagree": 0}, "on_each_pair's_order": {"agree": 1, "disagree": 0}}, "all methods": {"on_each_member's_sign": {"agree": 2, "disagree": 0}, "on_each_pair's_order": {"agree": 1, "disagree": 0}}, "HSE06-D3(BJ) against r²SCAN+rVV10": {"on_each_member's_sign": {"agree": 2, "disagree": 0}, "on_each_pair's_order": {"agree": 1, "disagree": 0}, "mean_difference": 0.09, "mean_absolute_difference_as_percent_of_the_mean_size": 6.1, "mean_absolute_difference_in_changes_between_members_as_percent_of_their_mean_size": 7.5}, "rev-vdW-DF2 against r²SCAN+rVV10": {"on_each_member's_sign": {"agree": 2, "disagree": 0}, "on_each_pair's_order": {"agree": 1, "disagree": 0}, "mean_difference": -0.015, "mean_absolute_difference_as_percent_of_the_mean_size": 4.4, "mean_absolute_difference_in_changes_between_members_as_percent_of_their_mean_size": 24.5}, "RPBE against r²SCAN+rVV10": {"on_each_member's_sign": {"agree": 2, "disagree": 0}, "on_each_pair's_order": {"agree": 1, "disagree": 0}, "mean_difference": -0.095, "mean_absolute_difference_as_percent_of_the_mean_size": 6.4, "mean_absolute_difference_in_changes_between_members_as_percent_of_their_mean_size": 28.3}}}, {"quantity": "the segregation energy from a deep layer to the lowest site in the second outermost layer of the atoms that it replaces, with any cover left in place, in eV", "methods_and_checks": ["Plane-wave PAW DFT on slabs in the DFT code, with no zero-point terms. The structures were relaxed with r²SCAN+rVV10, and any other method is a single point on those. This sort of step missed our check against measurements. Against 6 measured segregation enthalpies on Si(001) and Ge(001), r²SCAN+rVV10 was off by 0.29 eV on average (53% of their mean size), and too low in 4. On the same structures the error was 0.30 eV (53%) in HSE06-D3(BJ), 0.26 eV (47%) in rev-vdW-DF2, 0.28 eV (51%) in RPBE. Of 9 differences over 0.3 eV between those cases, r²SCAN+rVV10 had the right sign in 8, and was off by 0.39 eV (72%) on average. The references are all one laboratory's, from growth that may not have reached equilibrium, and no compound was checked. RPBE has no dispersion term, so can put a state that dispersion binds, as it does a large adsorbed molecule, far too high. The methods' agreement is therefore also counted without it. "], "members": [{"member": "Ge, in a cell of four dimers", "note": "Its own record lists a doubt.", "r²SCAN+rVV10": -0.46, "HSE06-D3(BJ)": -0.35, "rev-vdW-DF2": -0.51, "RPBE": -0.51}, {"member": "Si", "r²SCAN+rVV10": -0.49, "HSE06-D3(BJ)": -0.36, "rev-vdW-DF2": -0.59, "RPBE": -0.61}], "agreement": {"margin": 0.03, "all methods but RPBE": {"on_each_member's_sign": {"agree": 2, "disagree": 0}, "on_each_pair's_order": {"agree": 0, "disagree": 0, "too_close_to_tell": 1}}, "all methods": {"on_each_member's_sign": {"agree": 2, "disagree": 0}, "on_each_pair's_order": {"agree": 0, "disagree": 0, "too_close_to_tell": 1}}, "HSE06-D3(BJ) against r²SCAN+rVV10": {"on_each_member's_sign": {"agree": 2, "disagree": 0}, "on_each_pair's_order": {"agree": 0, "disagree": 0, "too_close_to_tell": 1}, "mean_difference": 0.12, "mean_absolute_difference_as_percent_of_the_mean_size": 25.3, "mean_absolute_difference_in_changes_between_members_as_percent_of_their_mean_size": null}, "rev-vdW-DF2 against r²SCAN+rVV10": {"on_each_member's_sign": {"agree": 2, "disagree": 0}, "on_each_pair's_order": {"agree": 0, "disagree": 0, "too_close_to_tell": 1}, "mean_difference": -0.075, "mean_absolute_difference_as_percent_of_the_mean_size": 15.8, "mean_absolute_difference_in_changes_between_members_as_percent_of_their_mean_size": null}, "RPBE against r²SCAN+rVV10": {"on_each_member's_sign": {"agree": 2, "disagree": 0}, "on_each_pair's_order": {"agree": 0, "disagree": 0, "too_close_to_tell": 1}, "mean_difference": -0.085, "mean_absolute_difference_as_percent_of_the_mean_size": 17.9, "mean_absolute_difference_in_changes_between_members_as_percent_of_their_mean_size": null}}}]}